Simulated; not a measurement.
{"title": "The residual resistivity of CoSi2 (fluorite) with C between the sites (begun near sites of Co, with those atoms pushed between the sites instead), 5.8 for each 100 of all its sites", "composition, at.%": {"Co": 31.5, "Si": 63.0, "C": 5.5}, "the perfect crystal": "CoSi2 (fluorite), Fm-3m (225)", "series": ["The residual resistivity of CoSi2 (fluorite) with C between the sites (begun near sites of Co, with those atoms pushed between the sites instead)", "The residual resistivity of CoSi2 (fluorite) with defects, about 6 for each 100 of all the crystal's sites", "The residual resistivity of conductors with C between the sites, about 6 for each 100 of all the crystal's sites"], "method": "The Kubo–Greenwood formula, summed by our own script on the levels and velocities of plane-wave PAW DFT in VASP 6.6.1, in r²SCAN, PBEsol and LDA, all on structures that PBEsol relaxed at 520 eV on 2×2×2 k-points. Each method has one self-consistent run on each cell, on 8 other inequivalent k-points, at 400 eV, with a Gaussian smearing of 0.1 eV and the PBE PAW datasets C, Si and Co. These cells have no spin, since PBEsol, begun with parallel moments, had kept none over 0.15 μB by the end of its relaxation, though its iterations can lose weak ones. A periodic cell conducts perfectly by itself, so each one's conductivity, as a mean over directions, was summed with an added scattering rate η of 0.1 to 0.5 eV (a Lorentzian's half width), and fitted to 1/(ρ + aη) + cη. The result is the cells' mean ρ, and the extrapolation is our own. The atoms are at rest, so it leaves out phonons, as well as grain boundaries, surfaces, spin–orbit coupling and localisation beyond the cell.", "structures found by": "Three supercells of different shapes each had 69 Co and 138 Si sites. In each, 12 C atoms were put at random, but at least 2.45 Å apart, on images of one place. That is the lowest form that we know for a lone one in r²SCAN, in which it has pushed one Co atom out of its site, as the learned potential PET-MAD then relaxed it. Each guest's neighbours began displaced as the lone one's are, some by over 0.6 Å. Each cell was shaken and relaxed on PET-MAD, and PBEsol then relaxed its atoms and its cell. The disorder is frozen in, and wasn't annealed. We didn't calculate whether the crystal would hold so much, or would hold it in this form, so a real film may instead have other defects, clusters or a second phase.", "our tests": "We compared about 680 of our results with about 3 defects for each 100 sites, in PBEsol, with the dilute limit by another method and program, which they needn't match exactly. In hosts with ample carriers, about 530 defects with no spin gave a median of 0.99 times that limit, with four fifths between 0.78 and 1.22 times, and all between 0.3 and 2.5. Another 70 weak scatterers, whose limit is under 5 µΩ·cm, gave 0.8 to 2.3 times, and 34 that were run with spin 0.2 to 1.9. In semimetals and other hosts with few carriers, 46 gave 0.1 to 3.3 times. That leaves out the cases that we call unresolved and ten whose guests lay in another place, and no larger amount was compared. The functionals share these errors, so their spread is no bound on them.", "lab check": "This method narrowly passed its lab check on crystals. r²SCAN (or PBEsol, for three with moments) was off by a factor of 1.32 on average, where our limit for passing is 1.35, against the measured residual resistivities of 21 crystals with 2 to 26% of vacancies or solutes. It gave 0.6 to 1.3 times the measured value, but 3.5 times for one nitride whose perfect crystal is unstable. It put in the right order all ten pairs that differ only in amount, and whose measured values differ by over 20%. None had interstitials or exchanged atoms, and none was of NiAl, TiN, Ru, Mo, Rh or Ir.", "doubts": ["Some of these results are doubtful; see the notes after them."], "results": {"r²SCAN": {"the residual resistivity, in µΩ·cm": 232, "the same from each cell alone, µΩ·cm": [260, 203, 232], "the same from η of 0.2 to 0.6 eV, µΩ·cm": 238, "the same for the perfect crystal, which should give zero, µΩ·cm": 0.3, "states at the Fermi level, per eV and atom": 0.24, "the perfect crystal's states there": 0.31}, "PBEsol": {"the residual resistivity, in µΩ·cm": 221, "the same from each cell alone, µΩ·cm": [252, 193, 218], "the same from η of 0.2 to 0.6 eV, µΩ·cm": 225, "the same for the perfect crystal, which should give zero, µΩ·cm": 0.4, "states at the Fermi level, per eV and atom": 0.27, "the perfect crystal's states there": 0.34}, "LDA": {"the residual resistivity, in µΩ·cm": 219, "the same from each cell alone, µΩ·cm": [250, 191, 217], "the same from η of 0.2 to 0.6 eV, µΩ·cm": 223, "the same for the perfect crystal, which should give zero, µΩ·cm": 0.4, "states at the Fermi level, per eV and atom": 0.27, "the perfect crystal's states there": 0.34}}, "the methods' range, as % of their mean": 6, "the resistivity over the number of defects for each 100 of all the sites, µΩ·cm": {"r²SCAN": 40, "PBEsol": 38, "LDA": 38}, "each element's rough share of the states at the Fermi level within the atoms' spheres, in r²SCAN, %": {"Co": 78, "Si": 19, "C": 3}, "cells with as many guests that began elsewhere (each has its own random arrangements)": {"begun at the place that a learned potential chose": {"r²SCAN": {"their mean energy over these cells', eV for each guest": -0.03, "the residual resistivity, in µΩ·cm": 175}, "PBEsol": {"their mean energy over these cells', eV for each guest": 0.07, "the residual resistivity, in µΩ·cm": 165}, "LDA": {"their mean energy over these cells', eV for each guest": 0.04, "the residual resistivity, in µΩ·cm": 163}}, "begun at the place that a DFT search chose": {"r²SCAN": {"their mean energy over these cells', eV for each guest": -0.26, "the residual resistivity, in µΩ·cm": 57.8}, "PBEsol": {"their mean energy over these cells', eV for each guest": -0.13, "the residual resistivity, in µΩ·cm": 57.3}, "LDA": {"their mean energy over these cells', eV for each guest": -0.19, "the residual resistivity, in µΩ·cm": 56.8}}}, "the relaxed cells, in PBEsol": {"density, g/cm³": 5.07, "the perfect crystal's density, g/cm³": 5.09, "swelling over the perfect crystal with as many sites, % by volume (unsure by 0.5 points or more)": 2.2, "a guest's mean number of host atoms within 1.25 times its distance from the second nearest": {"Si": 4.2, "Co": 0.1}, "the largest principal strain of any cell against the perfect crystal, at equal volumes, % (unsure by up to 2 points)": 1.5, "rms move of the atoms from their sites, Å": 0.67, "shortest and typical distance from an atom of the first element to the nearest of the second, Å": {"C–C": [2.88, 3.34], "C–Co": [1.99, 3.16], "C–Si": [1.8, 1.87], "Co–Co": [2.5, 2.61], "Co–Si": [2.12, 2.24], "Si–Si": [2.3, 2.54]}}, "the first cell": {"vectors, Å": [[5.354, -8.094, 7.873], [-10.704, -8.164, -2.697], [8.025, -8.216, -10.615]], "atoms, Å": [["C", 0.61, -15.77, 0.44], ["C", 0.21, -7.1, -2.55], ["C", 4.63, -13.44, -7.44], ["C", 7.94, -11.62, -2.82], ["C", 2.78, -5.43, -3.06], ["C", 8.65, -15.81, -2.24], ["C", 5.23, -12.78, -2.83], ["C", -2.67, -11.72, 2.52], ["C", 0.12, -8.88, 2.12], ["C", 8.61, -10.98, -8.11], ["C", 0.06, -17.23, -10.69], ["C", 2.41, -4.92, 3.06], ["Si", 1.38, -14.88, -9.21], ["Si", 3.76, -12.04, -6.51], ["Si", 4.11, -12.45, -9.03], ["Si", 6.62, -9.36, -6.61], ["Si", 6.51, -9.31, -9.42], ["Si", -1.44, -14.88, -9.24], ["Si", 1.27, -17.71, -6.75], ["Si", 3.86, -14.96, -4.15], ["Si", 3.86, -14.96, -6.7], ["Si", 6.6, -12.21, -4.09], ["Si", 6.22, -12.53, -6.77], ["Si", -1.26, -17.67, -6.79], ["Si", -1.3, -17.78, -9.44], ["Si", 1.29, -14.92, -6.67], ["Si", 3.94, -17.74, -4.14], ["Si", 6.97, -15.1, -1.59], ["Si", 6.63, -14.9, -4.0], ["Si", 9.31, -12.2, -1.5], ["Si", 9.29, -12.37, -4.04], ["Si", 1.35, -17.7, -4.17], ["Si", 6.59, -17.71, -1.39], ["Si", 3.94, -6.72, -6.61], ["Si", 9.58, -14.63, -1.19], ["Si", 1.38, -20.4, -1.56], ["Si", 1.37, -20.38, -4.15], ["Si", 3.95, -17.71, -1.38], ["Si", -1.41, -12.14, -9.29], ["Si", 1.31, -9.49, -6.66], ["Si", -1.28, -14.89, -6.76], ["Si", 1.26, -12.3, -3.96], ["Si", 1.28, -12.19, -6.67], ["Si", 3.96, -9.49, -4.05], ["Si", 3.91, -9.32, -6.61], ["Si", -4.05, -14.89, -6.81], ["Si", -4.0, -14.88, -9.34], ["Si", -1.4, -12.19, -6.68], ["Si", 1.28, -15.01, -4.04], ["Si", 3.99, -12.13, -1.46], ["Si", 3.9, -12.1, -4.03], ["Si", 6.6, -9.5, -1.4], ["Si", 6.6, -9.5, -4.14], ["Si", -1.28, -14.92, -4.03], ["Si", 1.35, -17.74, -1.6], ["Si", 4.15, -14.88, 1.23], ["Si", 3.89, -14.97, -1.35], ["Si", 6.7, -12.16, 1.24], ["Si", 6.61, -12.26, -1.54], ["Si", -1.36, -17.55, -1.48], ["Si", -1.25, -17.63, -4.05], ["Si", 1.3, -15.04, -1.24], ["Si", 6.66, -14.86, 1.18], ["Si", -6.72, -12.31, -6.65], ["Si", 9.26, -12.25, 1.14], ["Si", 1.38, -17.36, 1.2], ["Si", -3.95, -12.33, -6.67], ["Si", -1.43, -9.56, -4.12], ["Si", -1.35, -9.47, -6.67], ["Si", 1.41, -6.62, -3.93], ["Si", -1.32, -12.37, -4.05], ["Si", 1.38, -9.42, -1.29], ["Si", 1.4, -9.51, -4.15], ["Si", 4.23, -7.05, -1.3], ["Si", 4.02, -6.74, -4.04], ["Si", -3.91, -12.23, -4.09], ["Si", -1.39, -15.12, -1.5], ["Si", 1.4, -12.2, 1.2], ["Si", 1.33, -12.32, -1.38], ["Si", 4.16, -9.57, 1.19], ["Si", 3.95, -9.52, -1.4], ["Si", -3.97, -15.02, -1.47], ["Si", -4.02, -14.89, -4.06], ["Si", -1.34, -12.37, -1.42], ["Si", 1.67, -14.65, 1.47], ["Si", 4.04, -12.19, 3.9], ["Si", 4.1, -12.19, 1.24], ["Si", 6.75, -9.52, 3.93], ["Si", 6.74, -9.54, 1.21], ["Si", -1.08, -15.02, 1.17], ["Si", 1.39, -4.07, -3.99], ["Si", -6.65, -9.53, -4.01], ["Si", -1.4, -17.68, 1.23], ["Si", -3.99, -6.8, -3.93], ["Si", -3.97, -9.48, -4.05], ["Si", -1.29, -6.7, -1.33], ["Si", -1.23, -6.67, -3.89], ["Si", 1.13, -4.04, -1.06], ["Si", -3.9, -12.33, -1.4], ["Si", -1.36, -9.53, 1.15], ["Si", -1.49, -9.53, -1.31], ["Si", 0.88, -7.18, 1.61], ["Si", 1.11, -6.63, -0.97], ["Si", -6.51, -12.24, -1.38], ["Si", -6.36, -11.98, -4.04], ["Si", -4.0, -9.61, -1.41], ["Si", -1.31, -12.38, 1.23], ["Si", 1.33, -9.47, 3.7], ["Si", 1.46, -9.72, 1.12], ["Si", 4.23, -6.94, 4.01], ["Si", 4.16, -6.81, 1.27], ["Si", -3.91, -12.45, 1.23], ["Si", -1.27, -14.89, 3.83], ["Si", -4.07, -4.04, -1.48], ["Si", 1.41, -12.12, 3.87], ["Si", 4.05, -9.48, 6.53], ["Si", 4.16, -9.61, 3.95], ["Si", -3.96, -14.97, 3.82], ["Si", -3.93, -15.02, 1.22], ["Si", -1.34, -12.24, 3.82], ["Si", -9.25, -9.58, -4.03], ["Si", -6.56, -6.75, -1.49], ["Si", -6.65, -9.66, -1.35], ["Si", 3.81, -15.14, -9.52], ["Si", -4.06, -6.83, -1.45], ["Si", 7.04, -11.8, -8.89], ["Si", -1.35, -4.01, -1.25], ["Si", -9.24, -9.67, -1.4], ["Si", -4.17, -9.52, 1.13], ["Si", 6.67, -15.02, -6.75], ["Si", -1.71, -6.55, 1.57], ["Si", 9.18, -12.11, -6.57], ["Si", 1.57, -4.21, 1.48], ["Si", 1.3, -17.9, -9.35], ["Si", -4.02, -12.32, 3.81], ["Si", 6.65, -17.6, -4.1], ["Si", -1.16, -9.33, 3.66], ["Si", 9.35, -15.04, -3.9], ["Si", 1.57, -6.52, 3.78], ["Si", 1.35, -20.45, -6.81], ["Si", -6.77, -12.3, 1.27], ["Si", 3.85, -17.65, -6.66], ["Si", 6.62, -20.34, -4.22], ["Si", 3.9, -9.34, -9.43], ["Si", 9.46, -17.79, -4.21], ["Si", 1.4, -23.03, -4.13], ["Si", 12.05, -14.99, -4.02], ["Si", 4.01, -20.32, -4.17], ["Si", -1.43, -14.99, -12.1], ["Si", 1.36, -12.22, -9.24], ["Co", 0.02, -13.94, -10.69], ["Co", 2.64, -13.56, -10.64], ["Co", 5.28, -10.95, -10.54], ["Co", -0.11, -19.09, -7.98], ["Co", 2.57, -16.35, -8.11], ["Co", -2.82, -5.44, -0.06], ["Co", 5.3, -10.56, -8.0], ["Co", 2.68, -19.08, -5.53], ["Co", 5.29, -16.24, -5.44], ["Co", 7.84, -13.58, -5.45], ["Co", 5.35, -18.99, -2.78], ["Co", 2.6, -10.93, -10.72], ["Co", 10.74, -13.54, -2.76], ["Co", -2.57, -13.59, -10.69], ["Co", -2.57, -16.42, -8.15], ["Co", -0.03, -13.51, -8.06], ["Co", 2.72, -10.77, -8.05], ["Co", 5.38, -8.04, -7.9], ["Co", -0.06, -16.31, -5.43], ["Co", 2.58, -13.56, -5.27], ["Co", 5.34, -10.85, -5.41], ["Co", -0.06, -19.06, -2.86], ["Co", 2.63, -16.34, -2.73], ["Co", 5.19, -16.23, -2.81], ["Co", -2.7, -16.41, -5.53], ["Co", 5.4, -16.26, -0.22], ["Co", 7.9, -13.51, -0.19], ["Co", -5.37, -13.52, -8.05], ["Co", -2.81, -10.82, -7.96], ["Co", -2.66, -13.71, -5.4], ["Co", -0.03, -10.91, -5.31], ["Co", 2.58, -8.05, -5.26], ["Co", -2.73, -16.37, -2.94], ["Co", 0.03, -13.76, -2.62], ["Co", 2.54, -10.81, -2.69], ["Co", 5.36, -8.16, -2.79], ["Co", -0.04, -19.0, -0.24], ["Co", 2.82, -13.51, -0.14], ["Co", 5.4, -10.87, -0.19], ["Co", 5.42, -13.5, 2.58], ["Co", 8.1, -10.84, 2.56], ["Co", -5.27, -10.82, -5.51], ["Co", -2.49, -8.04, -5.19], ["Co", -5.36, -13.59, -2.73], ["Co", -2.59, -10.94, -2.73], ["Co", -0.01, -10.43, -2.7], ["Co", 2.92, -5.39, -1.08], ["Co", -2.57, -13.76, -0.12], ["Co", -0.1, -10.95, -0.15], ["Co", 2.58, -8.0, 0.03], ["Co", -2.55, -16.29, 2.51], ["Co", 0.1, -13.49, 2.61], ["Co", 2.77, -10.82, 2.53], ["Co", 5.46, -8.23, 2.57], ["Co", 5.43, -10.92, 5.29], ["Co", -7.94, -11.06, -2.67], ["Co", -5.39, -8.25, -2.63], ["Co", -2.66, -5.4, -2.62], ["Co", -5.27, -11.02, 0.01], ["Co", -2.64, -8.08, -0.09], ["Co", -0.21, -5.36, 0.46], ["Co", -5.37, -13.65, 2.51], ["Co", -2.87, -8.42, 2.52], ["Co", 8.01, -16.27, -5.36], ["Co", 2.95, -8.17, 2.6], ["Co", -2.67, -13.56, 5.22], ["Co", -0.1, -10.7, 5.06], ["Co", 2.63, -8.09, 5.19], ["Co", -10.6, -8.29, -2.62]]}, "notes_on_the_results": {"doubts": ["In the relaxation up to 7 of a cell's atoms on sites moved by over 0.6 Å, so many of its defects may have changed their form, and the name says only how they began.", "A relaxation stopped early, with forces of up to 0.80 eV/Å and pressures of up to 0.9 GPa."]}, "run_times": ["relaxations with the learned potential PET-MAD, and not DFT, 5 runs (82 to 219 atoms): 24 to 359 s each on 4 vCPUs (AMD EPYC).", "PBEsol test for moments, in VASP, 4 runs (207 to 219 atoms): 1,720 to 2,642 s each on 32 vCPUs (AMD EPYC, Intel Xeon).", "PBEsol relaxation, in VASP, 11 runs (207 to 219 atoms): 943 to 8,004 s each on 32 vCPUs (AMD EPYC, Intel Xeon).", "r²SCAN single point with optical matrix elements, in VASP, 6 runs (207 to 219 atoms): 1,421 to 3,570 s each on 32 vCPUs (AMD EPYC, Intel Xeon).", "PBEsol single point with optical matrix elements, in VASP, 6 runs (207 to 219 atoms): 939 to 2,462 s each on 32 vCPUs (AMD EPYC, Intel Xeon).", "LDA single point with optical matrix elements, in VASP, 6 runs (207 to 219 atoms): 1,078 to 3,080 s each on 32 vCPUs (AMD EPYC)."]}